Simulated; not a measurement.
{"formula": "SrCaPd2P2", "space_group": "P-3m1", "property": "orbital make-up of the electronic states", "method": {"name": "r²SCAN, with Löwdin's projections of the states", "program": "our DFT code", "known_error": "In our tests on 61 crystals, our DFT code and VASP agreed within 0.05 eV on a centre and 1 point on a share nine times in ten, but another choice of orbitals often changes a share by 10 to 60% of itself, and typically moves a centre by 0.1 eV, or by 0.3 for an early metal's d and 0.7 for a metal's p."}, "notes": ["Our DFT code projects the states on free atoms' orbitals, made orthogonal by Löwdin's method, and our own script averages over energy, so counts and shares are approximate.", "A shell's centre is the mean energy of the middle 80% of its filled states, over all its element's atoms, and its marks are the means around their 10% and 90% points. Its count includes its share of the bonds, so a formally empty shell has one too.", "Energies are from the Fermi level, and states are counted down to −12 eV, or −17 for P 3p. A shell may have gaps between its marks, so its centre is a mean and needn't be a level. Weight in a distant band can pull a mark far out, and the centre too.", "Densities of states are of both spins, and are converged to about 5%, except beside narrow peaks and in dips. Those at the Fermi level are averaged over about 0.1 eV, so beside a steep edge they take in its tail.", "The rest of the states lies in shells that aren't named, such as most elements' outer s, or in no orbital, as between the atoms. Most metals' empty p shells aren't projected on, so their neighbours' counts and shares take in part of that weight.", "The empty d shells of Sr and Ca are projected on for the shares, and not for the counts.", "The d shells of Sr and Ca are wide enough to take in part of the neighbours' states, so their weight at the Fermi level can be too high."], "values": {"filled_shells": {"Pd 4d": {"electrons_per_atom": 9.4, "centre_eV": -3.17, "lower_mark_eV": -4.8, "upper_mark_eV": -1.3}, "P 3p": {"electrons_per_atom": 4.3, "centre_eV": -2.75, "lower_mark_eV": -5.0, "upper_mark_eV": -0.3}}, "states_at_the_fermi_level_per_eV_per_atom": 0.52, "mean_states_per_eV_per_atom_in_ranges_from_the_fermi_level": {"−1.5 to 0 eV": 0.7, "−0.3 to 0 eV": 0.88, "0 to 0.3 eV": 0.3, "0 to 1.5 eV": 0.2}, "shares_at_the_fermi_level_percent": {"P 3p": 47, "Pd 4d": 32, "Sr 4d": 8, "Ca 3d": 7, "the rest": 6}, "states_at_the_fermi_level_per_eV_per_atom_of_its_element": {"Sr 4d": 0.25, "Ca 3d": 0.23, "Pd 4d": 0.49, "P 3p": 0.72}}, "structure": {"cell": {"a": 4.098, "c": 8.642}, "sites": [["Sr", "1a", 0, 0, 0], ["Ca", "1b", 0, 0, 0.5], ["Pd", "2d", "1/3", "2/3", 0.2612], ["P", "2d", "1/3", "2/3", 0.7403]], "relaxed_in": "r²SCAN", "starting_structure": "a calculated one from the Alexandria database"}, "ground_state": {"method": "r²SCAN", "program": "our DFT code", "energy_above_hull_meV_per_atom": 7, "magnetic_order": "none"}, "notes_on_the_results": {"notes": ["Within 1.5 eV of the Fermi level the density of states, per eV and atom and averaged over about 0.1 eV, is highest (0.95) at −0.25 eV. It stays above half of that from −1.78 to +0.03 eV, which reaches beyond those 1.5 eV. Within 1.5 eV of the Fermi level it is lowest (0.14) at +1.20 eV."]}, "run_times": {"this_property": ["Our DFT code, r²SCAN single point with density of states, 2 runs (6 atoms, 400 k-points, 2,888-point k-mesh for the density of states): 10 to 11 s each on 16 vCPUs (AMD EPYC).", "Of these, the runs added for the analysis of the shells (methods run: r²SCAN) used 2.7 vCPU-minutes.", "Of these, the runs added for the analysis of the Fermi level (methods run: r²SCAN) used 2.9 vCPU-minutes.", "A calculation may also rest on runs that weren't added for it."]}}